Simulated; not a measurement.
{"formula": "MgNpO4", "space_group": "Cmmm", "property": "effective masses", "method": {"name": "r²SCAN without spin–orbit coupling or phonons, as the bare bands' conductivity masses, averaged over each edge's carriers at 300 K", "program": "The DFT code and BoltzTraP2 26.3.1"}, "notes": ["A carrier's mass is the harmonic mean over directions.", "The distance to the next band is the least at one k-point, among the states within 0.1 eV of the edge.", "The masses are averaged over magnetic domains.", "The moments are held in their order, which a real crystal may have lost at 300 K. Another order, even of nearly the same energy, can halve or double a heavy mass.", "In reality an actinide's 5f bands are much changed by spin–orbit coupling and by correlation, which are left out, so the figures for any edge that is made of them are only a rough guide.", "The remaining notes are on the crystal's structure and ground state.", "A partly filled 5f shell has several states in r²SCAN, and a calculation can end in one that is up to 0.1 eV per atom above the lowest, with another gap and another ranking of the magnetic orders.", "The ground state's moments on neptunium are the spins alone, without the orbital moments that spin–orbit coupling brings. The real moments on neptunium, and their order, may be quite different, or they may vanish.", "r²SCAN puts the filled 5f levels of neptunium too high and the empty ones too low, so the real gap may be much wider than r²SCAN's, as it was by 1.5 to 2 eV in our tests of three dioxides.", "With spin–orbit coupling a gap in r²SCAN is usually too narrow, so it needn't be nearer the real one than the gap without.", "r²SCAN can choose the wrong magnetic order, or give one to a crystal that really has none."], "caution": "Some of these results are doubtful; see the notes after them.", "structure": {"cell": {"a": 6.486, "b": 6.642, "c": 3.44}, "sites": [["Mg", "2a", 0, 0, 0], ["Np", "2c", 0.5, 0, 0.5], ["O", "4h", 0.2036, 0, 0.5], ["O", "4i", 0, 0.3067, 0]], "relaxed_in": "r²SCAN", "starting_structure": "a calculated one, made by putting other elements into a structure from the Materials Project or the Crystallography Open Database and relaxing it with the learned potential PET-OMat"}, "values": {"electron_mass_mₑ": 4.2, "electron_masses_by_direction_mₑ": {"along c": 1.6, "along b": 21, "along a": 21}, "electron_density_of_states_mass_mₑ": 6.5, "effective_density_of_conduction_states_at_300_K_per_cm3": 4.1e+20, "distance_to_the_next_conduction_band_of_its_spin_eV": 0.05, "hole_mass_mₑ": 25, "hole_masses_by_direction_mₑ": {"along a": 19, "along c": 26, "along b": 35}, "hole_density_of_states_mass_mₑ": 17, "effective_density_of_valence_states_at_300_K_per_cm3": 1.8e+21, "distance_to_the_next_valence_band_of_its_spin_eV": 0.52}, "ground_state": {"method": "r²SCAN", "program": "dft", "energy_above_hull_meV_per_atom": 0, "magnetic_order": "antiferromagnetic"}, "notes_on_the_results": {"notes": ["The gap of these bands, 1.39 eV, is well under HSE06's, 3.14, so their edges may be other states than the real ones, or have other shapes.", "The magnetic cell is twice as large as the crystal's primitive cell. That folds the bands, so the next band can be the same one, brought from another wavevector."], "on_the_method": {"known_error": "We have no test on magnets or on bands as narrow as its electrons' and holes', whose masses depend strongly on the functional, and whose real carriers often hop as small polarons."}}, "run_times": {"this_property": ["r²SCAN single point with band energies, 5 runs (12 atoms, 256 k-points, spin-polarised): from 22 s (bands at 1 k-point) to 61 s (bands at 289 k-points) on 16 vCPUs (Intel Xeon), summing to 3.5 min.", "BoltzTraP2, band interpolation and Boltzmann transport (12 atoms, 8 bands, 358 irreducible k-points): 7 s on 4 vCPUs (AMD EPYC).", "Together these used 57 vCPU-minutes."]}}